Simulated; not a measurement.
{"formula": "CoMn(PO4)2", "space_group": "P2_1/m", "property": "lattice thermal conductivity", "of": {"temperature_K": 600}, "method": {"name": "the phonons' Boltzmann equation with three-phonon, four-phonon and isotope scattering but none by spins, and wave-like tunnelling between branches, on forces from r²SCAN+U", "program": "The DFT code, phono3py 4.13 and FourPhonon 1.3, with our own scripts for the force constants", "known_error": "In our test of r²SCAN near 300 K on 44 crystals that are bonded in three dimensions, it lay typically 13% above single crystals' measured values and 50% above polycrystals', and one in ten was off by a factor of 2. None of those was a metal or a magnet, or held hydrogen."}, "notes": ["The crystal is taken as perfectly ordered, and any mixing of its elements on one kind of site, as in a solid solution, would usually lower the conductivity, and greatly if their masses differ widely.", "The conductivity is a mean over directions, for the perfect lattice as it is at 0 K, whether or not that survives to this temperature.", "The force constants were fitted to the forces in 36 randomly displaced supercells, with Born charges found by perturbation theory with PBEsol+U, on the crystal as relaxed in that, with a U of 3.32 eV on Co and 3.9 eV on Mn.", "The forces are those of the antiferromagnetic state that was calculated, at 0 K. Heat that the spins carry is left out, and so is their scattering of phonons. That scattering would lower the lattice's part, above all where the spins are disordered. In our test at 300 K, MnF₂, MnO and MnTe, and NiO and Fe₂O₃ with a U, came out at 0.7 to 1.4 times their measured conductivities, but Cr₂O₃ at 3.4 times.", "The strongest bonds set the cubic forces' share, which says little of a loosely held atom.", "The carriers' medians are weighted by the heat that each mode carries, and that of the free path needn't be the product of the other two. These medians follow whichever modes still carry the heat, so more scattering can raise them.", "Branches are counted from the lowest at each wavevector.", "The phonons' mesh has 315 wavevectors, and a listed mode's share of the heat is that of all its equivalent wavevectors together. The modes nearest Γ also stand for the longer waves that the mesh misses, so their shares, and those of the lowest frequencies, depend on the mesh.", "Tunnelling between branches is in the conductivity, and is left out of the shares of the heat and of the medians.", "An element's sites are numbered in the order in which the structure lists them.", "The heat capacity and the diffusivity too are the vibrations' alone.", "Wavevectors q are in the reciprocal axes of the conventional cell.", "The remaining notes are on the crystal's structure and ground state.", "In our tests on oxides, the gap in r²SCAN with a U missed measured ones by 0.5 eV on average, and was about as often too wide as too narrow.", "r²SCAN+U can choose the wrong magnetic order, or give one to a crystal that really has none."], "structure": {"cell": {"a": 4.738, "b": 5.809, "c": 9.732, "beta": 91.42}, "sites": [["Co", "2e", 0.0687, 0.25, 0.2803], ["Mn", "2e", 0.4264, 0.25, 0.7823], ["P", "2e", 0.6034, 0.25, 0.0934], ["P", "2e", 0.8944, 0.25, 0.5942], ["O", "2e", 0.2147, 0.25, 0.6192], ["O", "2e", 0.2889, 0.25, 0.1142], ["O", "2e", 0.6628, 0.25, 0.9395], ["O", "2e", 0.8309, 0.25, 0.4414], ["O", "4f", 0.247, 0.5421, 0.3319], ["O", "4f", 0.2411, 0.5456, 0.8334]], "relaxed_in": "r²SCAN+U (U = 2.3 eV on Co and 1.7 eV on Mn)", "starting_structure": "a calculated one from the Materials Project"}, "values": {"conductivity_W_per_m_K": 3.1, "conductivity_by_axis_W_per_m_K": {"a": 2.9, "b": 3.4, "c": 2.9}, "principal_conductivities_W_per_m_K": [2.7, 3.2, 3.4], "isotopically_pure_conductivity_W_per_m_K": 3.1, "conductivity_in_100_nm_grains_W_per_m_K": 2.6, "conductivity_by_axis_within_one_100_nm_grain_W_per_m_K": {"a": 2.3, "b": 3.0, "c": 2.4}, "frequency_below_which_heat_is_carried_in_100_nm_grains_cm-1": {"50%": 81, "90%": 245}, "percent_of_heat_by_the_lowest_three_branches_in_100_nm_grains": 67, "lattice_thermal_diffusivity_mm2_per_s": 0.96, "isochoric_heat_capacity_MJ_per_m3_K": 3.22, "heat_carriers": {"median_free_path_nm": 14, "median_speed_km_per_s": 3.4, "median_lifetime_ps": 3.8, "percent_of_heat_capacity_that_carries_half_the_heat": 0.66}, "frequency_below_which_heat_is_carried_cm-1": {"50%": 69, "90%": 205}, "percent_of_heat_by_frequency_cm-1": {"0 to 50": 31, "50 to 100": 41, "100 to 150": 14, "150 to 200": 4, "200 to 250": 3, "250 to 300": 1, "300 to 350": 1, "350 to 400": 1, "over 400": 4}, "percent_of_heat_by_branch": {"1": 18, "2": 34, "3": 21, "4": 6, "5": 4, "6": 2, "7 to 72": 16}, "modes_that_carry_the_most_heat": [{"branch": 3, "at": "q = (0, 0, 1/5)", "equivalent_wavevectors": 2, "frequency_cm-1": 43, "speed_km_per_s": 5.5, "lifetime_ps": 20, "percent_of_heat": 3.9}, {"branch": 2, "at": "q = (1/9, 1/7, 0)", "equivalent_wavevectors": 4, "frequency_cm-1": 47, "speed_km_per_s": 4.2, "lifetime_ps": 16, "percent_of_heat": 3.5}, {"branch": 2, "at": "q = (0, 1/7, 1/5)", "equivalent_wavevectors": 4, "frequency_cm-1": 47, "speed_km_per_s": 4.4, "lifetime_ps": 12, "percent_of_heat": 2.9}, {"branch": 3, "at": "q = (1/9, 0, 0)", "equivalent_wavevectors": 2, "frequency_cm-1": 45, "speed_km_per_s": 5.6, "lifetime_ps": 12, "percent_of_heat": 2.9}, {"branch": 2, "at": "q = (1/9, 0, 0)", "equivalent_wavevectors": 2, "frequency_cm-1": 29, "speed_km_per_s": 3.7, "lifetime_ps": 24, "percent_of_heat": 2.5}, {"branch": 2, "at": "q = (1/9, 1/7, 1/5)", "equivalent_wavevectors": 4, "frequency_cm-1": 59, "speed_km_per_s": 4.3, "lifetime_ps": 9.7, "percent_of_heat": 2.0}, {"branch": 2, "at": "q = (1/9, 0, −1/5)", "equivalent_wavevectors": 2, "frequency_cm-1": 35, "speed_km_per_s": 3.5, "lifetime_ps": 26, "percent_of_heat": 1.9}, {"branch": 3, "at": "q = (0, 1/7, 0)", "equivalent_wavevectors": 2, "frequency_cm-1": 54, "speed_km_per_s": 5.8, "lifetime_ps": 7.2, "percent_of_heat": 1.9}], "heat_capacity_weighted_anharmonic_linewidth_percent_of_frequency": 3.9, "cubic_forces_at_classical_thermal_displacements_percent_of_harmonic": 19, "four_phonon_percent_of_heat_carrying_phonons_scattering": 13, "tunnelling_percent_of_conductivity": 19}, "ground_state": {"method": "r²SCAN+U", "program": "dft", "energy_above_hull_meV_per_atom": 33, "magnetic_order": "antiferromagnetic", "kind_of_order_is_decided_in_this_method": false}, "notes_on_the_results": {"notes": ["The direction of the lowest principal value lies 41° from a.", "The conductivity would be 13% higher without four-phonon scattering, and 1% lower in the relaxation-time approximation.", "Our own correction for the longest sound waves, which phono3py's mesh samples poorly, gives 12% of the conductivity.", "The grains' walls are taken to scatter every phonon. The conductivity in grains includes 0.59 W/(m K) of tunnelling, which was calculated again with the walls' scattering added to the modes' widths. The values by axis within one grain include tunnelling.", "Tunnelling isn't calculated again for the mean values without four-phonon scattering and with one isotope of each element, but is held at 0.59 W/(m K).", "By the fitted force constants, the lowest optical mode at Γ is 77 cm⁻¹, moving the atoms mostly along a, with 42% of its kinetic energy on O (15% on O6 and 13% on O5), 22% on Co, 18% on Mn and 18% on P; and the lowest mode of the waves that double the cell, at q = (0, 0, 1/2), is 53 cm⁻¹, moving the atoms mostly along a, with 42% of its kinetic energy on O (13% on O6 and 10% on O5), 21% on P (13% on P1), 19% on Co and 19% on Mn. A mode can be low because its atoms are heavy, so these shares needn't show which atom is held most loosely.", "A separate calculation of its harmonic spectrum, by frozen waves, found no imaginary mode at its own wavevectors."]}, "run_times": {"this_property": ["Drawing of randomly displaced supercells: 5 s on 4 vCPUs (Intel Xeon).", "r²SCAN+U single point, 40 runs (spin-polarised): from 68 s (144 atoms, 4 k-points) to 19 min (240 atoms, 8 k-points) on 16 vCPUs, summing to 2.8 h.", "PBEsol+U single point, 4 runs (48 atoms, spin-polarised): from 12 s (16 k-points) to 53 s (96 k-points) on 16 vCPUs (AMD EPYC), summing to 1.8 min.", "PBEsol+U search for the lowest filling of the orbitals (48 atoms, 9 k-points, spin-polarised, light settings): 2.6 min on 4 vCPUs (AMD EPYC).", "PBEsol+U relaxation (48 atoms, 40 k-points, spin-polarised, 6 steps): 29 s on 16 vCPUs (AMD EPYC).", "PBEsol+U single point with band energies, 3 runs (48 atoms, 84 k-points, spin-polarised): from 40 s (bands at 10 k-points) to 81 s (bands at 84 k-points) on 16 vCPUs (AMD EPYC), summing to 2.8 min.", "PBEsol+U DFPT permittivity and Born charges with their ground state (48 atoms, 40 k-points, further k-points of its own for the field's response, spin-polarised): 9.7 min on 16 vCPUs (AMD EPYC).", "phono3py and FourPhonon, phonon Boltzmann transport with three-phonon scattering and randomly sampled four-phonon processes, after a fit of force constants to given forces (24 atoms, 315 three-phonon q-points): 9.2 min on 16 vCPUs (AMD EPYC).", "Together these used 52 vCPU-hours."]}}